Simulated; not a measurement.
{"formula": "HfO2", "space_group": "Pca2_1", "property": "point defect", "of": {"defect": "interstitial Mn"}, "method": {"name": "r²SCAN supercell at one k-point, searched from several starting structures in PBEsol, corrected for its size, and set against HSE06's band edges, with the energies of the states that are stable or nearly so from a larger supercell of 192 atoms", "program": "VASP 6.6.1, with our DFT code for the band edges and the permittivity, and pydefect 0.10.1 for the correction", "known_error": "Twenty-nine levels of Ti to Cu, nearly all in tetrahedral semiconductors, were 0.2 eV from measured ones on average, but both in gaps of over 3.5 eV were 0.8 too high; formation energies were 0.5 eV off for Schottky and Frenkel pairs, nearly all in halides, and a like calculation of neutral oxygen vacancies was 0.8 eV off; those tests had no larger supercell."}, "notes": ["The remaining notes are on the crystal's structure and ground state.", "The gap in r²SCAN is typically 20 to 30% too narrow, by our tests."], "caution": "Some of these results are doubtful; see the notes after them.", "structure": {"cell": {"a": 5.247, "b": 5.031, "c": 5.06}, "sites": [["Hf", "4a", 0.0325, 0.233, 0], ["O", "4a", 0.133, 0.43, 0.3602], ["O", "4a", 0.2321, 0.9611, 0.7499]], "relaxed_in": "r²SCAN", "starting_structure": "a calculated one from the Materials Project"}, "values": {"host_band_gap_eV": 6.08, "stable_charges": [4, 3, 2, 1, 0, -1, -2, -3], "further_charges_may_be_stable": true, "transition_levels": [{"charges": "+4/+3", "above_valence_band_eV": 1.93, "below_conduction_band_eV": 4.16}, {"charges": "+3/+2", "above_valence_band_eV": 2.55, "below_conduction_band_eV": 3.53}, {"charges": "+2/+1", "above_valence_band_eV": 3.53, "below_conduction_band_eV": 2.56}, {"charges": "+1/0", "above_valence_band_eV": 4.28, "below_conduction_band_eV": 1.8}, {"charges": "0/-1", "above_valence_band_eV": 4.42, "below_conduction_band_eV": 1.67}, {"charges": "-1/-2", "above_valence_band_eV": 5.31, "below_conduction_band_eV": 0.77}, {"charges": "-2/-3", "above_valence_band_eV": 5.51, "below_conduction_band_eV": 0.58}], "formation_energy_with_fermi_level_at_valence_band_top_eV": {"+4": -7.23, "+3": -5.31, "+2": -2.75, "+1": 0.77, "0": 5.05, "-1": 9.47, "-2": 14.78, "-3": 20.29}, "formation_energy_with_fermi_level_in_mid_gap_eV": 3.33, "growth_for_these_energies": {"favours_the_defect": "most", "chemical_potentials_from_elements_at_0_K_eV": {"Mn": 0.0}, "in_equilibrium_with": ["elemental Mn"]}, "unpaired_electrons": {"+4": 3, "+3": 2, "+2": 1, "+1": null, "0": null, "-1": 0, "-2": 1, "-3": 0}, "capture_of_a_carrier": {"charge_before": 1, "captures": "hole", "zero_phonon_line_eV": 3.53, "relaxation_energy_eV": 1.48, "mean_phonon_energy_meV": 46, "huang_rhys_factor": 32.0, "classical_barrier_to_nonradiative_capture_eV": 0.7, "emission_peak_if_radiative_eV": 2.04, "emission_width_at_300_K_eV": 0.73}}, "ground_state": {"method": "r²SCAN", "program": "our DFT code", "energy_above_hull_meV_per_atom": 20, "magnetic_order": "none"}, "notes_on_the_results": {"notes": ["Charges from +5 to −3 were calculated, in a supercell of 96 atoms whose images lie 10.5 Å apart. There, at one mean-value k-point, away from Γ, VASP relaxed about 67 defect structures with PBEsol, and then, with r²SCAN, the best at each charge that the defect held. A relaxation stops, often at its first step in the second functional, once it is predicted to gain under 4 meV more in the first or 8 meV in the second, and that gain is counted. One that runs out of steps may have up to 50 meV left. The size correction (after Kumagai and Oba) uses a static permittivity of 19 to 24 by axis.", "Aligned by the mean electrostatic potential, HSE06's valence-band top lies 0.71 eV below r²SCAN's, and its conduction-band bottom 0.47 eV above r²SCAN's, whose gap is 4.90 eV with the supercell's settings. These values leave out spin–orbit coupling, which narrows the ground state's gap by 0.05 eV. Unless it is said below, a deep level stays put while those edges move, so its depth changes by that edge's shift.", "With r²SCAN, VASP also relaxed the states that are stable or nearly so in a larger supercell, of 192 atoms whose images lie 14.3 Å apart, and corrected them likewise. That changed their energies by +0.74 eV at +5, +0.69 eV at +4, +0.35 eV at +3, +0.15 eV at +2, 0.00 eV at +1, 0.00 eV at 0, −0.02 eV at −1, −0.02 eV at −2 and −0.05 eV at −3. The results include those changes, while the structures, the relaxation that follows a capture and any other state's energy are the first cell's. Counting from the valence-band top, the first cell alone gave (+5/+4) at 0.19 eV; (+4/+3) at 2.27 eV; (+3/+2) at 2.75 eV; (+2/+1) at 3.68 eV; (+1/0) at 4.28 eV; (0/−1) at 4.44 eV; (−1/−2) at 5.31 eV; (−2/−3) at 5.53 eV. Not all of that is settled. A still larger cell might move (+4/+3), (+3/+2), (+2/+1) and the formation energy by up to as much again, either way.", "It isn't clear whether one of its orbitals shifts with a band edge from r²SCAN to HSE06, which leaves its level (+5/+4) unsettled.", "At a charge of +3, with two unpaired electrons and 92% of the atoms' spin on one Mn, it has 6 O at 1.89 to 1.99 Å, and one O atom has moved 0.8 Å towards it. At a charge of +2, with one unpaired electron and 88% of the atoms' spin on one Mn, it has 6 O at 1.90 to 2.06 Å. At a charge of +4, with three unpaired electrons and 92% of the atoms' spin on one Mn, it has 6 O at 1.86 to 1.90 Å, and one O atom has moved 0.9 Å towards it. At a charge of +1, with two unpaired electrons and 87% of the atoms' spin on one Mn, it has 5 O at 1.91 to 2.16 Å. At a charge of +5, with two unpaired electrons and 71% of the atoms' spin on one Mn, it has 6 O at 1.86 to 1.90 Å, and one O atom has moved 0.9 Å towards it.", "At a charge of +1 the defect can capture a hole from the valence-band top, which frees 3.53 eV. The atoms then move, by 5.3 amu^½ Å in mass-weighted distance, and give 1.48 eV to phonons, so the emission peaks at 2.04 eV. Of that relaxation, 0.40 eV is the correction for the cell's size, mostly for the ions' polarisation beyond it. The motion and its forces are only those within the cell. By the forces that set off that motion, the phonons' mean energy is 46 meV, and so the Huang–Rhys factor is 32. That makes the band 0.62 eV wide at half its height in the cold, and 0.73 eV at 300 K. The two states' parabolas cross 0.70 eV up, which is the classical barrier to capture without light. Any error in HSE06's gap passes into these energies. Stiff modes rule the phonons' mean energy, so the Huang–Rhys factor is a lower bound. This isn't the light of a transition within Mn's own d or f shells, which wasn't calculated. The hole is taken from its band's edge, though by this method it first traps itself in this crystal, by 0.57 eV, which would lower the zero-phonon line by as much. In our tests in GaN, this method's emission peaks were 0.15 to 0.9 eV too low.", "Where Mn has a partly filled d or f shell, its levels are less sure, since r²SCAN misplaces such a shell. The spin isn't settled, since in the first supercell, with no unpaired electrons the charge of +1 lies only about 0.04 eV higher than with two; and with three unpaired electrons the charge of 0 lies only about 0.10 eV higher than with one. At a charge of +5 the correction for the cell's size is 2.3 eV. It takes the charge as a point, and hasn't been tested here at so high a charge, so what rests on that state is less sure than usual.", "At a charge of +5, but for the move of the valence-band top to HSE06's, holes are bound hardly more deeply than in the perfect crystal, if at all, and may lie on the host. So that charge isn't counted. Whether a charge more positive than +4 is stable isn't known, since that turns on an energy that this method can't give.", "These numbers aren't settled, and are only for information. With the Fermi level at the valence-band top, the formation energy came out at −7.38 eV at a charge of +5. Counted from the valence-band top, the runs put the level (+5/+4) at 0.14 eV.", "Elemental Mn is taken as antiferromagnetic, body-centred cubic δ-Mn. That came out below α-Mn, the real form at room temperature, in the collinear magnetic orders that we calculated. With the Fermi level less than 1.81 eV above the valence-band top its energy is below zero, so it would form until it had pushed the Fermi level back.", "The size correction reaches 1.5 eV in the first supercell, so the energy at a charge of +4 is less sure. The charges 0 and −2 are stable by 0.10 eV at most, which is within this method's error, so they may not all be stable. Its structure at a charge of 0, −1, −2 and −3 isn't described here, and may differ by bonds that are broken or made. Only its likeliest places were calculated, so a lower one may have been missed. Only the nearest neighbours are listed, so longer bonds may be left out. HSE06 often makes so wide a gap too narrow, by a few tenths of an eV or, in the widest, by over 2 eV, so levels may lie further from one edge or both than is given, and one just inside the true gap may be missed. The edges' error also passes into the formation energies of charged states, and of those with a shallow or localised carrier.", "The highest spin of this Mn was run too, and in r²SCAN it lies higher than the state that is given, by 0.16 eV at +3, 0.25 eV at +2 and 0.18 eV at +1, in the first supercell. Another functional may put it lower.", "The remaining notes are on the crystal's structure and ground state.", "The crystal lies 20 meV per atom above another structure of this formula, a measured one (COD 1528988) in space group P2_1/c."]}, "run_times": {"this_property": ["Our DFT code, r²SCAN single point (12 atoms, 96 k-points): 13 s on 4 vCPUs (AMD EPYC).", "Our DFT code, HSE06 single point with band energies (12 atoms, 36 k-points, bands at 10 k-points): 60 s on 16 vCPUs (AMD EPYC).", "Our DFT code, r²SCAN single point with band energies (12 atoms, 128 k-points, bands at 4 k-points): 17 s on 4 vCPUs (AMD EPYC).", "Our DFT code, r²SCAN DFPT Γ-point phonons, permittivity and Born charges with their ground state (12 atoms, 96 k-points, further k-points of its own for the field's response): 32 s on 16 vCPUs (AMD EPYC).", "pydefect, finite-size charge corrections, 88 runs: 1 to 3 s each on 4 vCPUs, summing to 3.1 min.", "Its runs, timed or not, include those on the perfect crystal, and any on an element, but not those behind its hull of competing phases."]}}